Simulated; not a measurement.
{"formula": "CaFe5O7", "space_group": "P2_1/m", "property": "magnetic ground state among collinear orders", "method": {"name": "r²SCAN+U (U = 2.5 eV on Fe)", "program": "dft", "known_error": "On oxides and halides with a U in our tests, it told rightly whether a magnet has a net moment or is an antiferromagnet in 158 of 184, missed measured ordered moments by 0.3 μB on average, and gave an order to 10 of 11 that really have none. Its competing phases and elements may have used any of our builds. Put on one zero, their energies agreed within 0.13 meV per atom in nine of ten, but about one magnetic run in fifty ended in another state."}, "notes": ["The moments are spins alone, and a site's is that within a sphere whose radius is about 0.4 of its atom's shortest bond.", "A label such as Fe1 counts that element's sites, in the structure's order.", "In our tests on oxides, the gap in r²SCAN with a U missed measured ones by 0.5 eV on average, and was about as often too wide as too narrow."], "caution": "Some of these results are doubtful; see the notes after them.", "values": {"magnetic_order": "antiferromagnetic", "kind_of_order_is_decided_in_this_method": true, "net_moment_μB_per_formula_unit": 0.0, "site_moments_μB": {"Fe1": [3.96, -3.96], "Fe2": [3.96, -3.96], "Fe3": [3.82, -3.82], "Fe4": [3.33, -3.33], "Fe5": [3.26, -3.26], "Fe6": [3.28, -3.28], "O3": [0.16, -0.16], "O4": [0.15, -0.15], "O5": [0.13, -0.13], "O6": [0.13, -0.13], "O7": [0.09, -0.09], "O8": [0.08, -0.08]}, "list_of_orders": [{"order": "the ground state's order (spins opposed in all of the Fe4–Fe5 pairs at 3.03 Å, none of the Fe3–Fe4 pairs at 3.04 Å, none of the Fe1–Fe2 pairs at 3.05 Å, all of the Fe1–Fe6 pairs at 3.08 Å, all of the Fe3–Fe5 pairs at 4.30 Å, all of the Fe4–Fe6 pairs at 4.32 Å and all of the Fe1–Fe6 pairs at 4.34 Å)", "energy_meV_per_magnetic_atom": -79}, {"order": "spins opposed in none of the Fe4–Fe5 pairs at 3.03 Å, all of the Fe3–Fe4 pairs at 3.04 Å, all of the Fe1–Fe2 pairs at 3.05 Å, all of the Fe1–Fe6 pairs at 3.08 Å, all of the Fe3–Fe5 pairs at 4.30 Å, all of the Fe4–Fe6 pairs at 4.32 Å and all of the Fe1–Fe6 pairs at 4.34 Å", "energy_meV_per_magnetic_atom": -75}, {"order": "spins opposed in all of the Fe4–Fe5 pairs at 3.03 Å, none of the Fe3–Fe4 pairs at 3.04 Å, all of the Fe1–Fe2 pairs at 3.05 Å, all of the Fe1–Fe6 pairs at 3.08 Å, all of the Fe3–Fe5 pairs at 4.30 Å, all of the Fe4–Fe6 pairs at 4.32 Å and all of the Fe1–Fe6 pairs at 4.34 Å", "energy_meV_per_magnetic_atom": -71}, {"order": "parallel spins", "energy_meV_per_magnetic_atom": 0}]}, "structure": {"cell": {"a": 5.326, "b": 18.02, "c": 6.077, "beta": 106.57}, "sites": [["Ca", "2e", 0.4109, 0.25, 0.1024], ["Ca", "2e", 0.4341, 0.25, 0.6085], ["Fe", "2a", 0, 0, 0], ["Fe", "2c", 0, 0, 0.5], ["Fe", "4f", 0.0841, 0.6548, 0.7697], ["Fe", "4f", 0.0787, 0.6561, 0.2706], ["Fe", "4f", 0.4456, 0.0767, 0.8614], ["Fe", "4f", 0.4501, 0.075, 0.362], ["O", "2e", 0.0776, 0.25, 0.2723], ["O", "2e", 0.0976, 0.25, 0.7685], ["O", "4f", 0.1452, 0.1037, 0.0509], ["O", "4f", 0.1497, 0.1035, 0.5229], ["O", "4f", 0.2612, 0.5241, 0.8149], ["O", "4f", 0.2594, 0.529, 0.3151], ["O", "4f", 0.3552, 0.6677, 0.6025], ["O", "4f", 0.3565, 0.6679, 0.0757]], "relaxed_in": "r²SCAN+U (U = 2.5 eV on Fe)", "starting_structure": "a calculated one from the Materials Project"}, "ground_state": {"method": "r²SCAN+U", "program": "dft", "energy_above_hull_meV_per_atom": 18}, "notes_on_the_results": {"notes": ["By their coarse meshes of k-points, the list's energies can be several meV off.", "Another structure of this formula, one from the Materials Project in space group P2_1/m too but with its atoms arranged differently, lies 10 meV per atom below the crystal.", "The lowest calculated mixture of competing phases rests on the fitted energy of Fe, with which that metal's compounds are usually off by 0.1 eV for each of its atoms, and seldom by over 0.3. Alloys and other metal-rich compounds of Fe are left out in r²SCAN+U, and one of them might lower the mixture.", "Spins are opposed in all of the Fe4–Fe5 pairs at 3.03 Å and in none of the Fe1–Fe2 pairs at 3.04 Å. The spins form alternating (010) layers, 1.4 to 3.4 Å apart. The pairs that O bridges at over 140° are Fe–O–Fe at 4.30 to 4.57 Å (164 to 174°), all opposed.", "This is the lowest state found from 86 collinear starts. The list's distances and energies, per Fe, are from rougher runs with fewer k-points, on the structure relaxed from parallel spins. With the two compared states relaxed and with the full k-points, this state lies 84 meV per Fe below parallel spins. The list leaves out further states, from −70 up.", "The electrons with a U may settle in several states, and this is the lowest that a search found in this cell."]}}